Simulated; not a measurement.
{"formula": "Y(BH4)3", "space_group": "Fm-3c", "property": "refractive index and optical absorption", "method": {"name": "r²SCAN by independent particles, moved to HSE06's gap, without excitons, local fields, phonons or spin–orbit coupling", "program": "dft", "known_error": "In our tests on 54 crystals with direct gaps over 1.2 eV, it missed the refractive index measured below the gap by 3% on average, while Abbe numbers were about a quarter too high, and absorption near the edge was often only half the measured."}, "notes": ["The remaining notes are on the crystal's structure and ground state.", "The gap in r²SCAN is typically 20 to 30% too narrow, by our tests."], "values": {"refractive_index_at_long_wavelengths": 1.62, "electronic_permittivity": 2.64, "refractive_index_at_589_nm": 1.65, "abbe_number": 34, "onset_of_direct_absorption_at_1_per_μm_eV": 5.89, "onset_above_band_gap_eV": 0.0, "onset_of_direct_absorption_at_10_per_μm_eV": 6.06, "direct_absorption_at_589_nm_per_μm": 0, "efficiency_of_an_ideal_solar_cell_0.5_μm_thick_by_direct_absorption_percent": 0.0}, "structure": {"cell": {"a": 10.993}, "sites": [["Y", "8b", 0, 0, 0], ["B", "24c", 0.25, 0, 0], ["H", "96i", 0, 0.0927, 0.1886]], "relaxed_in": "r²SCAN", "starting_structure": "a calculated one from the Open Quantum Materials Database"}, "ground_state": {"method": "r²SCAN", "program": "dft", "energy_above_hull_meV_per_atom": 0, "magnetic_order": "none"}, "notes_on_the_results": {"notes": ["Every transition is moved up by 0.82 eV, which makes the least direct gap 5.89 eV, as in HSE06. That is also its band gap.", "The transition across r²SCAN's least direct gap, at Γ, is allowed: its Kane energy 2|p|²/m is 2.17 eV, as a mean over polarisations. Several states lie at each end, and the Kane energy is summed over those at one end.", "Up to 13 eV, the mean ε₂, smoothed, has 6 peaks, of which the lowest in energy and the most prominent are 3.6 at 7.8 eV, 2.6 at 9.0 eV, 2.7 at 10.4 eV and 3.6 at 11.4 eV.", "The onsets share the error of HSE06's gap. In our tests on crystals other than halides to which it gave 4 to 6 eV, HSE06 missed 14 measured band gaps by 0.4 eV on average, nearly always too narrow, and 28 edges of absorption by as much, either way."]}, "run_times": {"this_property": ["HSE06 single point with band energies (32 atoms, 16 k-points, bands at 2 k-points): 11 s on 16 vCPUs (AMD EPYC).", "r²SCAN single point with independent-particle optics, 2 runs (32 atoms, 4×4×4 k-mesh): 7 s (1 k-point for the optics, 64 empty bands) and 39 s (90 empty bands) on 4 vCPUs (AMD EPYC).", "Together these used 6.0 vCPU-minutes."]}}